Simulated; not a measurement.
{"formula": "BaSrTi2O6", "space_group": "Fm-3m", "property": "an insulator's quasiparticle gap, as photoemission measures it", "method": {"name": "G₀W₀, starting from the crystal as relaxed in r²SCAN", "program": "dft", "settings": {"start": "PBE"}, "as_run": ["G₀W₀ from PBE, by the DFT code, on the structure that r²SCAN relaxed in the DFT code, with the screening's full dependence on frequency and without spin–orbit coupling or phonons."], "by_quantity": ["band gap, least direct gap: G₀W₀ from PBE"], "in_general": "One step of many-body perturbation theory corrects a starting functional's band edges for screened exchange and correlation. Excitons, phonons and spin–orbit coupling, which usually lower absorption edges, are left out. Started from r²SCAN it averaged 0.1 eV above 24 simple solids' measured gaps, and started from HSE06 0.3, scattering by 0.2. Those tests extrapolated the basis, where this calculation takes the DFT code's correction for it, and their errors needn't hold where compact d or f levels form a band edge. The DFT code calculates the quasiparticle levels. Our own scripts extrapolate them in k-points, apply the DFT code's correction for the incomplete basis, interpolate the corrections onto the crystal's denser bands, and for heavy atoms may estimate spin–orbit coupling from its effect in r²SCAN.", "caveats": ["One step of GW depends on its start. From PBE it usually leaves gaps too narrow, most with shallow filled d levels, or where it more than doubles PBE's gap.", "The real crystal has Ba and Sr at random. This is an ordered cubic model of it, in which they alternate."]}, "notes": ["G₀W₀ from PBE, by the DFT code, on the structure that r²SCAN relaxed in the DFT code, with the screening's full dependence on frequency and without spin–orbit coupling or phonons."], "caution": "Some of these results are doubtful; see the notes after them.", "structure": {"cell": {"a": 7.905}, "sites": [["Ba", "4a", 0, 0, 0], ["Sr", "4b", 0.5, 0.5, 0.5], ["Ti", "8c", 0.25, 0.25, 0.25], ["O", "24d", 0, 0.25, 0.25]], "relaxed_in": "r²SCAN", "starting_structure": "a guess, made by putting Sr on some of the Ba sites of a supercell of BaTiO3"}, "values": {"band_gap_by_G₀W₀_from_PBE_in_eV": 3.35, "least_direct_gap_by_G₀W₀_from_PBE_in_eV": 3.35, "excess_of_the_least_direct_gap_over_the_band_gap_by_G₀W₀_from_PBE_in_eV": 0}, "notes_on_the_results": {"notes": ["Band gap by G₀W₀: 3.35 eV, direct, at Γ. Other k-points, in another valley or along a flat band, lie so near an edge in energy that whether the gap is direct is too close to tell. Taken at face value, the valence band is 0.02 eV lower at a point near k = (0.33, 0, 0) than at Γ, and the conduction band is 0.04 eV higher at a point near k = (0.33, 0, 0) than at Γ. Here k is in the reciprocal axes of the conventional cell.", "In PBE, G₀W₀'s two edge states lie 1.85 eV apart. With bare exact exchange in place of PBE's exchange and correlation they would lie 14.5 eV apart, so screening takes back 11.2 eV. The quasiparticles' weights Z are 0.72 at the top and 0.74 at the bottom.", "Convergence: 64 k-points, with the screening and the empty bands cut off at 100 eV, give an unconverged 3.35 eV between the final edge states. Extrapolating the mesh, from 16 and 64 points, changes that by +0.03 eV. The DFT code's own correction for the incomplete basis, taken from two further runs on that finer mesh, one without it and one with it and with the program's own choice of bands and screening cutoff, changes those states' separation by −0.02 eV. The numerical error is about ±0.25 eV, mostly from the basis. That error's share from the basis isn't measured for this crystal, but is taken as 40% of the correction, and at least 0.25 eV.", "The compact d levels of Ti converge very slowly with the basis in GW, so where they form a band edge, the gap rests on the DFT code's correction for that basis, and may be off by a few tenths of an eV. But its accuracy isn't established for Ti, where the error may be larger. Spin–orbit coupling changes r²SCAN's gap by under 0.02 eV."], "on_the_method": {"caveats": ["The compact d levels of Ti converge very slowly with the basis in GW, so where they form a band edge, the gap rests on the DFT code's correction for that basis, and may be off by a few tenths of an eV. But its accuracy isn't established for Ti, where the error may be larger.", "The numerical error is about ±0.25 eV, mostly from the basis. That error's share from the basis isn't measured for this crystal, but is taken as 40% of the correction, and at least 0.25 eV."], "uncertainty_of_the_calculation": {"band gap": "0.25 eV"}}}, "run_times": {"this_calculation": ["G₀W₀@PBE quasiparticle energies with their ground state, 2 runs (10 atoms, 320 bands, 100 eV screening cutoff): 47 s (16 k-points) and 4.6 min (4×4×4 k-mesh) on 4 vCPUs (Intel Xeon).", "G₀W₀@PBE quasiparticle energies without the basis correction, with their ground state (10 atoms, 4×4×4 k-mesh, 320 bands, 100 eV screening cutoff): 55 s on 4 vCPUs (Intel Xeon).", "G₀W₀@PBE quasiparticle energies with the basis correction, with their ground state (10 atoms, 4×4×4 k-mesh, 232 bands, 100 eV screening cutoff): 70 s on 4 vCPUs (Intel Xeon).", "r²SCAN single point with band energies (10 atoms, 4×4×4 k-mesh, bands at 3 k-points): 15 s on 4 vCPUs (Intel Xeon).", "r²SCAN+SOC single point with band energies (10 atoms, 4×4×4 k-mesh, with a search for the band edges over many further k-points): 6 s on 16 vCPUs (Intel Xeon).", "Together these used 32 vCPU-minutes."]}}